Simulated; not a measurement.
{"formula": "HgO", "space_group": "P3_221", "property": "refractive index and optical absorption", "method": {"name": "r²SCAN+rVV10 by independent particles, moved to HSE06's gap, without excitons, local fields, phonons or spin–orbit coupling", "program": "dft", "known_error": "In our tests on 54 crystals with direct gaps over 1.2 eV, it missed the refractive index measured below the gap by 3% on average, while Abbe numbers were about a quarter too high, and absorption near the edge was often only half the measured."}, "notes": ["Local fields would lower the index and the absorption most for light polarised perpendicular to its chains. If p, d or f levels of Hg form a band edge, spin–orbit coupling mixes them, which can brighten a weak or forbidden transition, though not one that parity forbids.", "The onsets share the error of HSE06's gap. In our tests on 150 semiconductors to which it gave 1 to 4 eV, HSE06 missed the measured gap by 0.3 eV on average, and was up to about 1 eV too narrow in ionic ones.", "Coordinates of k are in the reciprocal axes of the conventional cell.", "The remaining notes are on the crystal's structure and ground state.", "The gap in r²SCAN+rVV10 is typically 20 to 30% too narrow, by our tests."], "structure": {"cell": {"a": 3.567, "c": 8.732}, "sites": [["Hg", "3a", 0.2426, 0, "2/3"], ["O", "3b", 0.537, 0, "1/6"]], "relaxed_in": "r²SCAN+rVV10", "starting_structure": "a calculated one from the Materials Project"}, "values": {"refractive_index_at_long_wavelengths": 2.35, "electronic_permittivity": 5.53, "refractive_index_at_589_nm": 2.48, "refractive_index_at_589_nm_by_polarisation": {"across c": 2.43, "along c": 2.58}, "birefringence_at_long_wavelengths": 0.146, "birefringence_at_589_nm": 0.156, "abbe_number": null, "onset_of_direct_absorption_at_1_per_μm_eV": 2.74, "onset_above_band_gap_eV": 0.33, "onset_of_direct_absorption_at_10_per_μm_eV": 3.66, "direct_absorption_at_589_nm_per_μm": 0, "efficiency_of_an_ideal_solar_cell_0.5_μm_thick_by_direct_absorption_percent": 7.6}, "measured": ["Measured on HgO (montroydite, Pnma): refractive index 2.5 (at 589 nm).", "Measured on HgO (Pnma): refractive index 2.5 (293 K).", "Measured on HgO (yellow, Pnma): refractive index 2.37.", "Measured on HgO (phase not stated): refractive index 2.37 (at 589 nm, lower of two listed values).", "Measured on HgO (montroydite, orthorhombic, Pnma): refractive index 2.5 (at 589 nm, single value).", "Measured on HgO (montroydite, Pnma): size of the birefringence 0.28 (at 671 nm, greatest minus least index, Li light)."], "ground_state": {"method": "r²SCAN+rVV10", "program": "dft", "energy_above_hull_meV_per_atom": 0, "magnetic_order": "none"}, "notes_on_the_results": {"notes": ["Every transition is moved up by 0.88 eV, which makes the least direct gap 2.60 eV, as in HSE06. The band gap in HSE06 is 2.42 eV, and without phonons nothing is absorbed between the two.", "The transition across r²SCAN+rVV10's least direct gap, at a point near k = (0, 0, 0.1), is weak: its Kane energy 2|p|²/m is 0.05 eV, as a mean over polarisations (0.07 across c and 0.00 along c). The first transition at that point whose mean Kane energy is 1 eV or more lies 1.63 eV higher.", "The polarisations' onsets lie close together: their spread, from where one reaches 1 per μm to where all do, is 0.01 eV.", "Up to 10 eV, the mean ε₂, smoothed, has peaks of 6.4 at 5.8 eV and 6.1 at 8.1 eV.", "The mean index rises by 0.1358 from 656 to 486 nm, for an Abbe number of 10.9, which doesn't count, since the crystal absorbs at or near those wavelengths.", "Sunlight (AM1.5G) offers 7.3 mA/cm² above the band gap of 2.42 eV, of which a film 500 nm thick on a mirror, with no reflection at its front, absorbs 4.0. With only the radiative loss of a perfect absorber with that gap, a film's efficiency would be 7.6%."]}, "run_times": {"this_property": ["HSE06 single point with band energies (6 atoms, 144 k-points, bands at 4 k-points): 37 s on 16 vCPUs (AMD EPYC).", "r²SCAN+rVV10 single point with independent-particle optics, 2 runs (6 atoms, 243 k-points): 7 s (1 k-point for the optics, 10 empty bands) and 7.1 min (21 empty bands) on 4 vCPUs (AMD EPYC).", "Together these used 39 vCPU-minutes."]}}